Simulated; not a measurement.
{"formula": "SrMg2Al2N4", "space_group": "Cm", "property": "refractive index and optical absorption", "method": {"name": "r²SCAN by independent particles, moved to HSE06's gap, without excitons, local fields, phonons or spin–orbit coupling", "program": "dft", "known_error": "In our tests on 54 crystals with direct gaps over 1.2 eV, it missed the refractive index measured below the gap by 3% on average, while Abbe numbers were about a quarter too high, and absorption near the edge was often only half the measured."}, "notes": ["The onsets share the error of HSE06's gap. In our tests on 150 semiconductors to which it gave 1 to 4 eV, HSE06 missed the measured gap by 0.3 eV on average, and was up to about 1 eV too narrow in ionic ones.", "The remaining notes are on the crystal's structure and ground state.", "The gap in r²SCAN is typically 20 to 30% too narrow, by our tests."], "caution": "The crystal's structure or ground state is in some doubt; see the notes after the results.", "values": {"refractive_index_at_long_wavelengths": 2.13, "electronic_permittivity": 4.54, "refractive_index_at_589_nm": 2.2, "refractive_index_at_589_nm_by_polarisation": {"along b": 2.16, "at 16° from c": 2.21, "at 28° from a": 2.23}, "birefringence_at_long_wavelengths": 0.061, "birefringence_at_589_nm": 0.076, "abbe_number": 23, "onset_of_direct_absorption_at_1_per_μm_eV": 4.04, "onset_above_band_gap_eV": 0.37, "onset_of_direct_absorption_at_10_per_μm_eV": 4.45, "direct_absorption_at_589_nm_per_μm": 0, "efficiency_of_an_ideal_solar_cell_0.5_μm_thick_by_direct_absorption_percent": 0.1}, "structure": {"cell": {"a": 11.489, "b": 3.316, "c": 8.168, "beta": 134.59}, "sites": [["Sr", "2a", 0, 0, 0], ["Mg", "2a", 0.1788, 0, 0.5511], ["Mg", "2a", 0.6438, 0, 0.8252], ["Al", "2a", 0.3765, 0, 0.1855], ["Al", "2a", 0.8151, 0, 0.4577], ["N", "2a", 0.2653, 0, 0.871], ["N", "2a", 0.4005, 0, 0.6285], ["N", "2a", 0.5988, 0, 0.347], ["N", "2a", 0.7996, 0, 0.2108]], "relaxed_in": "r²SCAN", "starting_structure": "a calculated one, made by putting other elements into a structure from the Materials Project or the Crystallography Open Database and relaxing it with the learned potential PET-OMat"}, "ground_state": {"method": "r²SCAN", "program": "dft", "energy_above_hull_meV_per_atom": 14, "magnetic_order": "none"}, "notes_on_the_results": {"notes": ["Every transition is moved up by 0.59 eV, which makes the least direct gap 3.81 eV, as in HSE06. The band gap in HSE06 is 3.67 eV, and without phonons nothing is absorbed between the two.", "The transition across r²SCAN's least direct gap, at Γ, is allowed: its Kane energy 2|p|²/m is 1.49 eV, as a mean over polarisations.", "Some polarisation reaches 1 per μm at 3.84 eV, and at 4.17 eV all of them do, a spread of 0.33 eV. The first polarisation lies at 16° from a and the last at 28° from c, 89° apart.", "Up to 11 eV, the mean ε₂, smoothed, has peaks of 5.5 at 6.3 eV, 5.4 at 7.4 eV and 6.0 at 8.7 eV.", "The remaining notes are on the crystal's structure and ground state.", "The crystal lies 14 meV per atom above another structure of this formula, one from our own calculations in space group P4/m."]}, "run_times": {"this_property": ["HSE06 single point with band energies (9 atoms, 60 k-points, bands at 4 k-points): 12 s on 16 vCPUs (AMD EPYC).", "r²SCAN single point with independent-particle optics, 2 runs (9 atoms, 160 k-points): 15 s (1 k-point for the optics, 20 empty bands) and 2.5 min (31 empty bands) on 4 vCPUs (AMD EPYC).", "Together these used 14 vCPU-minutes."]}}